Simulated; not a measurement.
{"formula": "Ca2Ga2O2Se3", "space_group": "P-3m1", "property": "refractive index and optical absorption", "method": {"name": "r²SCAN+rVV10 by independent particles, moved to HSE06's gap, without excitons, local fields, phonons or spin–orbit coupling", "program": "dft", "known_error": "In our tests on 54 crystals with direct gaps over 1.2 eV, it missed the refractive index measured below the gap by 3% on average, while Abbe numbers were about a quarter too high, and absorption near the edge was often only half the measured."}, "caution": "Some of these results are doubtful; see the notes after them.", "values": {"refractive_index_at_long_wavelengths": 2.29, "electronic_permittivity": 5.25, "refractive_index_at_589_nm": 2.4, "refractive_index_at_589_nm_by_polarisation": {"across c": 2.46, "along c": 2.28}, "birefringence_at_long_wavelengths": 0.15, "birefringence_at_589_nm": 0.175, "abbe_number": null, "onset_of_direct_absorption_at_1_per_μm_eV": 2.97, "onset_above_band_gap_eV": 2.31, "onset_of_direct_absorption_at_10_per_μm_eV": 3.87, "direct_absorption_at_589_nm_per_μm": 0.32, "efficiency_of_an_ideal_solar_cell_0.5_μm_thick_by_direct_absorption_percent": 4.4}, "structure": {"cell": {"a": 3.812, "c": 14.807}, "sites": [["Ca", "2d", "1/3", "2/3", 0.1233], ["Ga", "2d", "1/3", "2/3", 0.6859], ["O", "2d", "1/3", "2/3", 0.8057], ["Se", "1a", 0, 0, 0], ["Se", "2d", "1/3", "2/3", 0.3881]], "relaxed_in": "r²SCAN+rVV10", "starting_structure": "a calculated one, made by putting other elements into a structure from the Materials Project or the Crystallography Open Database and relaxing it with the learned potential PET-OMat"}, "ground_state": {"method": "r²SCAN+rVV10", "program": "dft", "energy_above_hull_meV_per_atom": 70, "magnetic_order": "none"}, "notes_on_the_results": {"notes": ["Every transition is moved up by 0.41 eV, which makes the least direct gap 0.66 eV, as in HSE06. That is also its band gap.", "The transition across r²SCAN+rVV10's least direct gap, at Γ, is weak: its Kane energy 2|p|²/m is 0.11 eV, as a mean over polarisations (0.17 across c and 0.00 along c). That is summed over the 2 transitions within about 0.03 eV of the lowest. The first transition at that point whose mean Kane energy is 1 eV or more lies 1.95 eV higher.", "Direct absorption that is under 1 per μm, but can still matter in a thick piece, begins at the least direct gap of 0.66 eV.", "Some polarisation reaches 1 per μm at 2.65 eV, and at 3.18 eV all of them do, a spread of 0.53 eV. By axis, it is first reached at 3.18 eV across c and 2.65 eV along c.", "Up to 8 eV, the mean ε₂, smoothed by 0.1 eV, has peaks of 8.3 at 5.0 eV and 8.9 at 6.2 eV.", "Light of 589 nm lies above the direct gap, so the index there is the real part of a complex one, which we haven't tested and which can change fast with the wavelength. The mean index rises by 0.1019 from 656 to 486 nm, for an Abbe number of 13.7, which doesn't count, since the crystal absorbs at or near those wavelengths.", "Sunlight (AM1.5G) offers 61.1 mA/cm² above the band gap of 0.66 eV, of which a film 500 nm thick on a mirror, with no reflection at its front, absorbs 13.7. With only the radiative loss of a perfect absorber with that gap, a film's efficiency would be 4.4%. That is as uncertain as the absorption near the edge.", "The shift exceeds the gap that it corrects, so the strength of the absorption near the edge is uncertain. Local fields would lower the index and the absorption most for light polarised perpendicular to its layers. In our tests on four layered semiconductors, that index less the one within the layers was 0.2 to 0.6 too high, so a large birefringence may be half the real one, and a small one many times too small or of the wrong sign.", "Spin–orbit coupling, which is left out, narrows the least direct gap by 0.13 eV, and may move the onsets by as much.", "The onsets share the error of HSE06's gap. In our tests on 27 semiconductors to which it gave under 1 eV, HSE06 missed the measured gap by 0.2 eV on average.", "The remaining notes are on the crystal's structure and ground state.", "In r²SCAN+rVV10, a gap as narrow as this crystal's is often half the real one, or less."]}, "run_times": {"this_property": ["HSE06 single point (9 atoms, 98 k-points): 17 s on 16 vCPUs (AMD EPYC).", "HSE06 single point with band energies (9 atoms, 98 k-points, bands at 4 k-points): 29 s on 16 vCPUs (AMD EPYC).", "r²SCAN+rVV10 single point with independent-particle optics (9 atoms, 225 k-points, 100 bands, k·p interpolation between the k-points): 40 s on 4 vCPUs (AMD EPYC).", "r²SCAN+rVV10 single point with independent-particle optics (9 atoms, 225 k-points, 1 k-point for the optics, 22 empty bands): 22 s on 4 vCPUs (AMD EPYC).", "Together these used 16 vCPU-minutes."]}}